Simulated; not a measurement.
{"formula": "NpI5", "space_group": "P-1", "property": "Bader charges", "method": {"name": "r²SCAN+rVV10, with Bader's analysis of the density", "program": "our DFT code", "known_error": "In our tests on over 100 crystals, our DFT code's and VASP's mean charges of an element differed by 0.01 e in the median, and by about 0.3 e at most, in perchlorates, where our DFT code's match a calculation with all the electrons."}, "notes": ["Sites are numbered by element in the order of the structure's list, and are given only where an element's atoms differ by 0.05 e or more.", "A Bader charge is not an oxidation state: in a salt it's usually smaller, and in an alloy it also counts how the atoms share the space.", "Our own script averages the atoms' charges, and gives any maximum of the density on a bond between two like atoms of a non-metal or metalloid to those atoms.", "The values leave out spin–orbit coupling.", "The remaining notes are on the crystal's structure and ground state.", "A partly filled 5f shell has several states in r²SCAN, and a calculation can end in one that is up to 0.1 eV per atom above the lowest, with another gap and another ranking of the magnetic orders. An order of the 5f electrons can distort a crystal far more here than it really does: in our tests it strained a cubic one by 3.5%.", "The ground state's moments on neptunium are the spins alone, without the orbital moments that spin–orbit coupling brings. The real moments on neptunium, and their order, may be quite different, or they may vanish.", "r²SCAN puts the filled 5f levels of neptunium too high and the empty ones too low, so the real gap may be much wider than r²SCAN's, as it was by 1.5 to 2 eV in our tests of three dioxides.", "The ground state's band edges weren't searched for again with spin–orbit coupling, so its gap with that may be too wide. The ground state's two gaps alone don't show whether spin–orbit coupling has inverted the bands.", "With spin–orbit coupling a gap in r²SCAN+rVV10 is usually too narrow, unless the bands are inverted, so it needn't be nearer the real one than the gap without.", "r²SCAN+rVV10 can choose the wrong magnetic order, or give one to a crystal that really has none."], "structure": {"cell": {"a": 7.884, "b": 8.002, "c": 9.459, "alpha": 106.24, "beta": 94.18, "gamma": 108.51}, "sites": [["Np", "2i", 0.0577, 0.4409, 0.2369], ["I", "2i", 0.1479, 0.3565, 0.5372], ["I", "2i", 0.1516, 0.3669, 0.9184], ["I", "2i", 0.2692, 0.1777, 0.2117], ["I", "2i", 0.2705, 0.8942, 0.8541], ["I", "2i", 0.3829, 0.7679, 0.3375]], "relaxed_in": "r²SCAN+rVV10", "starting_structure": "a guess, made by putting other elements into a structure that a learned potential had relaxed, and scaling its cell"}, "values": {"mean_charges_e": {"Np": 1.86, "I": -0.37}, "charges_of_unlike_sites_e": {"I1": -0.42, "I2": -0.46, "I3": -0.22, "I4": -0.33, "I5": -0.42}, "mean_basin_volumes_Å3": {"Np": 20.9, "I": 47.8}}, "ground_state": {"method": "r²SCAN+rVV10", "program": "our DFT code", "energy_above_hull_meV_per_atom": 127, "magnetic_order": "antiferromagnetic"}, "notes_on_the_results": {"notes": ["The basins leave out 3% of the cell, where the density is under 0.001 electrons per bohr³.", "The remaining notes are on the crystal's structure and ground state.", "The crystal's relaxation began in space group C2/c with 12 atoms in the primitive cell, and didn't keep that symmetry."]}, "run_times": {"this_property": ["Our DFT code, r²SCAN+rVV10 single point with Bader charges (24 atoms, 96 k-points, spin-polarised): 24 min on 32 vCPUs (Intel Xeon)."]}}